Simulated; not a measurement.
{"formula": "K3Ce2PuTe6", "space_group": "C2/m", "property": "a calculation that gave no result", "of": {"calculation": "a fit to the energies of spin orders", "settings": {"transition": "Curie"}}, "method": {"name": "a fit to the energies of spin orders, for the crystal as relaxed in r²SCAN+rVV10", "program": "The DFT code for the ground state"}, "notes": ["The remaining notes are on the crystal's structure and ground state.", "r²SCAN leaves the 4f electron of trivalent Ce at the Fermi level, which can make an insulator a metal. A partly filled 4f shell has several states in r²SCAN, and a calculation can end in one that is up to 0.1 eV per atom above the lowest.", "A partly filled 5f shell has several states in r²SCAN, and a calculation can end in one that is up to 0.1 eV per atom above the lowest, with another gap and another ranking of the magnetic orders.", "Beside the open 4f shell of trivalent Ce, Eu or Yb, the gap in r²SCAN+rVV10 usually opens at the 4f levels, and was 4 to 8 times too narrow in our tests on five oxides.", "r²SCAN+rVV10 can choose the wrong magnetic order, or give one to a crystal that really has none."], "caution": "The crystal's structure or ground state is in some doubt; see the notes after the results.", "structure": {"cell": {"a": 8.023, "b": 13.858, "c": 8.489, "beta": 108.35}, "sites": [["K", "2a", 0, 0, 0], ["K", "4g", 0, 0.332, 0], ["Ce", "4h", 0, 0.1665, 0.5], ["Pu", "2d", 0, 0.5, 0.5], ["Te", "4i", 0.2427, 0, 0.7177], ["Te", "8j", 0.2372, 0.3355, 0.7169]], "relaxed_in": "r²SCAN+rVV10", "starting_structure": "a calculated one from the Alexandria database"}, "ground_state": {"method": "r²SCAN+rVV10", "program": "dft", "energy_above_hull_meV_per_atom": 0, "magnetic_order": "ferromagnetic", "kind_of_order_is_decided_in_this_method": false}, "notes_on_the_results": {"notes": ["The calculation in r²SCAN+rVV10 gave no ordering temperature. The couplings were to be fitted to the energies of collinear orders. 15 runs were made, in cells of up to 24 atoms, of which 3 are left out, for moments that changed their sizes or directions. The k-meshes have 24 to 45 points. That leaves too few to fix the couplings, so there are no values. Spins that turn over or change size with their order don't follow a Heisenberg model.", "The remaining notes are on the crystal's structure and ground state.", "The ground state's moments on plutonium are the spins alone, without the orbital moments that spin–orbit coupling brings. The real moments on plutonium, and their order, may be quite different, or they may vanish.", "The magnetic order is undecided, since the lowest states are too close to rank with confidence."]}, "run_times": {"this_calculation": ["r²SCAN+rVV10 single point, 15 runs (spin-polarised): from 42 s (12 atoms, 45 k-points) to 42 min (24 atoms, 30 k-points) on 16 vCPUs, summing to 3.7 h.", "r²SCAN+rVV10 single point, with its SCF unconverged (24 atoms, 30 k-points, spin-polarised): 8.6 min on 16 vCPUs (Intel Xeon).", "Together these used 61 vCPU-hours."]}}